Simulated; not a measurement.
{"formula": "FrAm(SeO4)2", "space_group": "P-1", "property": "refractive index and optical absorption", "method": {"name": "r²SCAN by independent particles, moved to HSE06's gap, without excitons, local fields, phonons or spin–orbit coupling", "program": "dft", "known_error": "We have no test on magnets, and in our tests on 54 other crystals with direct gaps over 1.2 eV, it missed the refractive index measured below the gap by 3% on average."}, "notes": ["Spin–orbit coupling, which is left out, splits a partly filled f shell, and may change the gap and this spectrum markedly.", "The onsets share the error of HSE06's gap. We have no test on such magnets, and in our tests on four magnetic dioxides of actinides HSE06 missed the measured gap by 0.3 eV on average.", "Coordinates of k are in the reciprocal axes of the conventional cell.", "The remaining notes are on the crystal's structure and ground state.", "Nearly all the compounds of Am and Fr from which the hull is built are copies of like elements' compounds, so a missing competing phase is likelier than usual.", "A partly filled 5f shell has several states in r²SCAN, and a calculation can end in one that is up to 0.1 eV per atom above the lowest, with another gap and another ranking of the magnetic orders. An order of the 5f electrons can distort a crystal far more here than it really does: in our tests it strained a cubic one by 3.5%. In our tests against measurement, r²SCAN bound trivalent americium too weakly, by about 0.8 eV for each Am atom, and tetravalent by 0.4. So it can make americium divalent where it really isn't.", "The ground state's moments on americium are the spins alone, without the orbital moments that spin–orbit coupling brings. In trivalent americium, the usual kind, the orbital moment cancels the spin, so americium may really have no moment.", "r²SCAN puts the filled 5f levels of americium too high and the empty ones too low, so the real gap may be much wider than r²SCAN's, as it was by 1.5 to 2 eV in our tests of three dioxides.", "The ground state's two gaps alone don't show whether spin–orbit coupling has inverted the bands.", "With spin–orbit coupling a gap in r²SCAN is usually too narrow, unless the bands are inverted, so it needn't be nearer the real one than the gap without.", "r²SCAN can choose the wrong magnetic order, or give one to a crystal that really has none."], "caution": "Some of these results are doubtful; see the notes after them.", "values": {"refractive_index_at_long_wavelengths": 1.61, "electronic_permittivity": 2.6, "refractive_index_at_589_nm": 1.63, "refractive_index_at_589_nm_by_polarisation": {"at 9° from a": 1.62, "at 35° from b": 1.63, "at 19° from c": 1.64}, "birefringence_at_long_wavelengths": 0.022, "birefringence_at_589_nm": 0.021, "abbe_number": 52, "onset_of_direct_absorption_at_1_per_μm_eV": 3.47, "onset_above_band_gap_eV": 0.05, "onset_of_direct_absorption_at_10_per_μm_eV": 6.09, "direct_absorption_at_589_nm_per_μm": 0, "efficiency_of_an_ideal_solar_cell_0.5_μm_thick_by_direct_absorption_percent": 0.7}, "structure": {"cell": {"a": 5.425, "b": 5.494, "c": 9.282, "alpha": 90.13, "beta": 90.35, "gamma": 118.06}, "sites": [["Fr", "1a", 0, 0, 0], ["Am", "1b", 0, 0, 0.5], ["Se", "2i", 0.3449, 0.6618, 0.2814], ["O", "2i", 0.0991, 0.3659, 0.3445], ["O", "2i", 0.2986, 0.9158, 0.3494], ["O", "2i", 0.3343, 0.6625, 0.1072], ["O", "2i", 0.3477, 0.2959, 0.6612]], "relaxed_in": "r²SCAN", "starting_structure": "a guess, made by putting other elements into another crystal's structure, with its cell estimated from like compounds, by learned potentials and a fit to DFT's volumes"}, "ground_state": {"method": "r²SCAN", "program": "dft", "energy_above_hull_meV_per_atom": 0, "magnetic_order": "ferromagnetic", "kind_of_order_is_decided_in_this_method": false}, "notes_on_the_results": {"notes": ["Every transition is moved up by 2.69 eV, which makes the least direct gap 3.42 eV, as in HSE06. That is also its band gap.", "The transition across r²SCAN's least direct gap, at the zone-boundary point k = (0.5, 0, −0.5), is forbidden or nearly so: its Kane energy 2|p|²/m is under 0.01 eV. No transition at that point up to 3.0 eV higher has a mean Kane energy of 1 eV.", "Some polarisation reaches 1 per μm at 3.43 eV, but from 4.50 to 5.28 eV none does, and only at 5.67 eV do they all. The first polarisation lies at 9° from b and the last at 27° from a, 59° apart. In between, the strongest absorption falls back to 0.00 per μm, at 4.65 eV.", "Up to 10 eV, the mean ε₂, smoothed by 0.1 eV, has peaks of 0.65 at 6.2 eV and 3.0 at 9.5 eV.", "The shift exceeds the gap that it corrects, so the strength of the absorption near the edge is uncertain. Where that absorption is strong, the index is uncertain too, even at long wavelengths. In a magnet one shift for all transitions is crude, and those within an ion's own shell, which colour many such crystals, are missing. With Am, spin–orbit coupling could lower the edge by anything from almost nothing to about 1.2 eV, and no value from this spectrum is corrected for that. If p, d or f levels of Am form a band edge, spin–orbit coupling mixes them, which can brighten a weak or forbidden transition, though not one that parity forbids, and can shrink the spread between polarisations. r²SCAN misplaces the f levels of Am, so the transitions from or to them are unreliable.", "A weaker band lies below the main absorption, and the onset at 1 per μm may be either's.", "The remaining notes are on the crystal's structure and ground state.", "The crystal's relaxation began in space group P-3 with 12 atoms in the primitive cell, and didn't keep that symmetry.", "The magnetic order is undecided, since the lowest states are too close to rank with confidence."]}, "run_times": {"this_property": ["HSE06 single point with band energies, 2 runs (12 atoms, 32 k-points, bands at 5 k-points, spin-polarised): 5.2 to 14 min each on 32 vCPUs (Intel Xeon).", "PBEsol+U single point, 2 runs (12 atoms, 12 k-points, spin-polarised): 17 to 35 s each on 4 vCPUs (Intel Xeon).", "PBEsol+U search for the lowest filling of the orbitals (12 atoms, 12 k-points, spin-polarised, light settings): 46 s on 4 vCPUs (Intel Xeon).", "r²SCAN single point with independent-particle optics, 2 runs (12 atoms, 168 k-points, spin-polarised): 1.8 min (1 k-point for the optics, 30 empty bands) and 12 min (60 empty bands, k·p interpolation between the k-points) on 16 vCPUs (Intel Xeon).", "Together these used 14 vCPU-hours."]}}